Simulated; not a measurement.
{"formula": "FeAs", "space_group": "P6_3/mmc", "property": "magnetocrystalline anisotropy and orbital moments", "method": {"name": "r²SCAN with spin–orbit coupling, in the projected form, by second variation, summed by tetrahedra, without the spins' canting", "program": "dft", "known_error": "On 20 ferromagnetic metals in our tests, given their measured structures and orders, it had the measured easy direction for 16 and the anisotropy constant within a factor of two for 10, but another order can reverse its sign. r²SCAN has no unique form for spins that can tilt. On 60 random magnets with small cells, in the DFT code but with smearing, older PAW data and coarser k-meshes, the spin–orbit part in its multicollinear form, which we trust less, differed from the projected form's by a median of 21%, and had the other sign for 6."}, "notes": ["The anisotropy is for 0 K, and includes the dipolar energy. We haven't tested the orbital moments against measurements.", "The remaining notes are on the crystal's structure and ground state.", "r²SCAN puts the magnetic metals Cr, Fe and Co too low in energy beside many of their compounds, so one that has been made can seem unstable, most of all where that element is among its competing phases.", "r²SCAN can give a metal moments that are too large, or that the real one lacks, and can choose the wrong order."], "caution": "The crystal's structure or ground state is in some doubt; see the notes after the results.", "values": {"anisotropy_constant_MJ_per_m3": 1.57, "anisotropy_energy_meV_per_magnetic_atom": 0.3, "easy_axis": "c", "hard_axis": "a", "direction_is_clear_of_the_k_point_error": true, "orbital_moments_μB": {"spins along c": {"Fe": 0.087, "As": 0.002}, "spins along [120]": {"Fe": 0.071, "As": 0.002}}}, "structure": {"cell": {"a": 3.715, "c": 5.043}, "sites": [["Fe", "2a", 0, 0, 0], ["As", "2c", "1/3", "2/3", 0.25]], "relaxed_in": "r²SCAN", "starting_structure": "a calculated one from the Open Quantum Materials Database"}, "ground_state": {"method": "r²SCAN", "program": "dft", "energy_above_hull_meV_per_atom": 48, "magnetic_order": "antiferromagnetic"}, "notes_on_the_results": {"notes": ["In the calculated order, spins are parallel out to 2.52 Å, and opposed in 2/3 of the Fe–Fe pairs at 3.72 Å and in 2/3 at 4.49 Å. The real crystal's pattern can be another.", "Spin–orbit coupling is added to the collinear state by second variation. In r²SCAN the spin moments within atomic spheres are Fe ±2.49 μB.", "The easiest direction is c. Spins along [120] cost 0.295 meV per magnetic atom more, and along a, the hardest, 0.467. The barrier between the first two is K = 1.57 MJ/m³, to within about 0.10 from the k-points and how they are summed. The order has less symmetry than the crystal, and this is for the domain whose spins are reversed by the shortest step along [110] and kept by that along a.", "In meV per magnetic atom, the energy along [120] less that along c is made of +0.203 from spin–orbit coupling in second variation with smearing, +0.037 from removing the smearing and +0.056 from the dipolar fields between the atoms (without a sample's shape). Half the change in each element's spin–orbit energy is Fe +0.132, As +0.066. That splits what two elements cause together equally between them, and would add up to the first part if second order were exact.", "Orbital moments are means over a site's atoms, projected on orthogonalised (Löwdin) atomic orbitals, in second variation, and positive where parallel to the atom's spin.", "The dipolar part is summed over the spin density of the run without spin–orbit coupling. It leaves out each atom's field on itself, taking an atom to be all the points that lie nearest to it. With touching spheres as the atoms, it would be +0.055 meV per magnetic atom, in place of +0.056.", "In its projected form, r²SCAN sees the spin density only along the direction that is being tested, so a tilt of the spins away from that direction has no exchange field. Symmetry lets the spins cant when they lie along some of these directions. The projected form leaves out the energy of that canting, which can exceed the whole anisotropy, and reverse its sign.", "The finest k-mesh has 4,860 points. The directions' energies are summed on it by tetrahedra, which have no smearing but converge more slowly with the k-mesh. The density, the spin and orbital moments and the elements' shares have a Gaussian smearing of 0.1 eV. The PAW data and the cutoff, of 561 eV, are the defaults of the DFT code.", "The remaining notes are on the crystal's structure and ground state.", "Another structure of this formula, a measured one (COD 9007667) in space group Pnma, lies 48 meV per atom below the crystal.", "In its magnetic order, a distortion strains the crystal by up to 1.7% and shifts atoms by up to 0.05 Å, which is averaged out in the structure that is given."]}, "run_times": {"this_property": ["r²SCAN single point (16 atoms, 180 k-points, spin-polarised): 32 s on 8 vCPUs (Intel Xeon).", "NumPy and SciPy, dipolar sum over the spin density: 5 s on 8 vCPUs (Intel Xeon).", "r²SCAN single point with force-theorem magnetic anisotropy, continued from the converged state, 2 runs (16 atoms, 180 k-points, spin-polarised): 6.4 min (1,440-point k-mesh for the non-self-consistent bands) and 13 min (4,860-point k-mesh for the non-self-consistent bands) on 8 vCPUs (Intel Xeon).", "Together these used 2.7 vCPU-hours."]}}